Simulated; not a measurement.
{"material": "amorphous Tm₀.₇B₀.₃O₁.₅ on 4H-SiC", "family": "amorphous insulators on GaN and silicon carbide", "design": {"channel": "4H-SiC", "host": "Tm", "guest": "B", "share": 0.3, "nitrogen": 0}, "what": "one periodic stack of amorphous Tm₀.₇B₀.₃O₁.₅ and 4H-SiC(0001), with two interfaces", "formula": "Tm28B12C120H24O72Si120", "method": "Quenched from the melt with the learned potential PET-MAD, and partly relaxed in r²SCAN (our DFT code) with the channel's inner planes held. The barriers use this stack's line-up, HSE06 edges for the channel, and dielectric-dependent PBE0 edges for the vibrating glass. The channel is two mirrored halves, whose backs are capped with hydrogen and face each other across a gap.", "check_against_measurements": {"summary": "Barriers for holes were compared with 18 photoemission values from three groups, mostly of simple oxides on GaN. A change of insulator within one group's values was 0.63 eV off, against 1.03 eV for predicting no change, but among the metal oxides alone it was hardly better than predicting no change. Barriers for electrons failed the same check (1.6 eV off, no better than no change), and oxynitrides, the interface's own dipole and the other properties are unchecked.", "properties": {"barrier for holes": {"bar": "missed, with an error in a change of 0.63 eV, where 0.5 was allowed and predicting no change gives 1.03", "least_change_taken_as_resolved": "0.65 eV"}}, "failed": {"barrier for electrons": "an error in a change of 1.63 eV, against a bar of 0.50 and 1.60 for predicting no change"}}, "known_limit": "Against 12 measured cases on GaN and SiC, ten of this method's conduction edges were within about 0.8 eV, as often high as low. MgO's was about 3 eV too low, and that of an oxide of Al and Ti 1.5 eV too high. So a change in the barrier for electrons between insulators was no better than predicting none. Where our DFT code holds a lanthanide's 4f shell in the core, it uses pslibrary's PAW files with an added f projector. That projector was set by agreement with VASP, so a repeat in VASP isn't wholly independent.", "caveats": ["The learned potential treated Tm as Lu. DFT has Tm with its 4f shell in the core, so the edges leave out any 4f levels.", "By our own rule, a cell is partly crystallised if its cations' strongest Bragg peak is over half a perfect crystal's. Glassy ones have 0.15 to 0.4 of it, and some lie between.", "The hybrid's gaps of these glasses can miss those of real films by about 2 eV either way. Silica's is 9.9 eV against a measured 8.9 (Afanas'ev and Stesmans, 2000), and MgO's barriers on GaN are 2.3 eV for holes and 0.1 for electrons, against a measured 1.2 and 2.8 (Supardan and colleagues, 2019)."], "quench_ps": 13.8, "partly_crystallised": false, "strongest_bragg_peak_of_the_cations": 0.238, "barriers_ev": {"electrons": 1.768, "holes": 1.606}, "r2scan_gap_at_one_k_point_ev": 1.85, "largest_force_left_ev_angstrom": 0.337, "structure_from_learned_potential": {"lattice_angstrom": [[9.228, 5.328, 0.0], [-9.228, 5.328, 0.0], [0.0, 0.0, 44.506]], "sites_fractional": [["Si", 0.0024, 0.5002, 0.6166], ["Si", 0.1674, 0.8334, 0.6166], ["Si", 0.0018, 0.001, 0.6138], ["Si", 0.1653, 0.3246, 0.6134], ["Si", 0.3328, 0.6672, 0.6162], ["Si", 0.3285, 0.1655, 0.6138], ["Si", 0.5018, 0.5058, 0.6164], ["Si", 0.6659, 0.8379, 0.6159], ["Si", 0.4988, 0.0025, 0.6171], ["Si", 0.6647, 0.3367, 0.616], ["Si", 0.8348, 0.6703, 0.6175], ["Si", 0.8327, 0.1677, 0.6169], ["C", 0.1666, 0.6669, 0.602], ["C", 0.3322, 0.0005, 0.6018], ["C", 0.1654, 0.1636, 0.5987], ["C", 0.3319, 0.499, 0.6024], ["C", 0.4982, 0.8346, 0.6019], ["C", 0.4973, 0.3351, 0.602], ["C", 0.6686, 0.6697, 0.6022], ["C", 0.8342, 0.0026, 0.6019], ["C", 0.6666, 0.1693, 0.6027], ["C", 0.835, 0.5026, 0.603], ["C", 1.0, 0.8326, 0.6021], ["C", 0.0007, 0.3331, 0.6021], ["Si", 0.1667, 0.6668, 0.5594], ["Si", 0.3331, 0.9997, 0.5593], ["Si", 0.1664, 0.166, 0.5576], ["Si", 0.3333, 0.5001, 0.5593], ["Si", 0.4994, 0.8335, 0.5595], ["Si", 0.4996, 0.3338, 0.5592], ["Si", 0.6672, 0.6671, 0.5595], ["Si", 0.8332, 0.0006, 0.5593], ["Si", 0.6666, 0.167, 0.5598], ["Si", 0.8338, 0.5008, 0.5598], ["Si", 0.9997, 0.8327, 0.5593], ["Si", 0.9997, 0.3332, 0.5593], ["C", 0.1667, 0.5, 0.5451], ["C", 0.3333, 0.8333, 0.5451], ["C", 0.1667, 1.0, 0.5451], ["C", 0.3333, 0.3333, 0.5451], ["C", 0.5, 0.6667, 0.5451], ["C", 0.5, 0.1667, 0.5451], ["C", 0.6667, 0.5, 0.5451], ["C", 0.8333, 0.8333, 0.5451], ["C", 0.6667, 1.0, 0.5451], ["C", 0.8333, 0.3333, 0.5451], ["C", 0.0, 0.6667, 0.5451], ["C", 0.0, 0.1667, 0.5451], ["Si", 0.1667, 0.5, 0.5026], ["Si", 0.3333, 0.8333, 0.5026], ["Si", 0.1667, 1.0, 0.5026], ["Si", 0.3333, 0.3333, 0.5026], ["Si", 0.5, 0.6667, 0.5026], ["Si", 0.5, 0.1667, 0.5026], ["Si", 0.6667, 0.5, 0.5026], ["Si", 0.8333, 0.8333, 0.5026], ["Si", 0.6667, 1.0, 0.5026], ["Si", 0.8333, 0.3333, 0.5026], ["Si", 0.0, 0.6667, 0.5026], ["Si", 0.0, 0.1667, 0.5026], ["C", 0.1667, 0.6667, 0.4884], ["C", 0.3333, 0.0, 0.4884], ["C", 0.1667, 0.1667, 0.4884], ["C", 0.3333, 0.5, 0.4884], ["C", 0.5, 0.8333, 0.4884], ["C", 0.5, 0.3333, 0.4884], ["C", 0.6667, 0.6667, 0.4884], ["C", 0.8333, 0.0, 0.4884], ["C", 0.6667, 0.1667, 0.4884], ["C", 0.8333, 0.5, 0.4884], ["C", 0.0, 0.8333, 0.4884], ["C", 0.0, 0.3333, 0.4884], ["Si", 0.1667, 0.6667, 0.446], ["Si", 0.3333, 0.0, 0.446], ["Si", 0.1667, 0.1667, 0.446], ["Si", 0.3333, 0.5, 0.446], ["Si", 0.5, 0.8333, 0.446], ["Si", 0.5, 0.3333, 0.446], ["Si", 0.6667, 0.6667, 0.446], ["Si", 0.8333, 0.0, 0.446], ["Si", 0.6667, 0.1667, 0.446], ["Si", 0.8333, 0.5, 0.446], ["Si", 0.0, 0.8333, 0.446], ["Si", 0.0, 0.3333, 0.446], ["C", 1.0, 0.5, 0.432], ["C", 0.1667, 0.8333, 0.432], ["C", 0.0, 0.0, 0.432], ["C", 0.1667, 0.3333, 0.432], ["C", 0.3333, 0.6667, 0.432], ["C", 0.3333, 0.1667, 0.432], ["C", 0.5, 0.5, 0.432], ["C", 0.6667, 0.8333, 0.432], ["C", 0.5, 1.0, 0.432], ["C", 0.6667, 0.3333, 0.432], ["C", 0.8333, 0.6667, 0.432], ["C", 0.8333, 0.1667, 0.432], ["Si", 1.0, 0.5, 0.3894], ["Si", 0.1667, 0.8333, 0.3894], ["Si", 0.0, 0.0, 0.3894], ["Si", 0.1667, 0.3333, 0.3894], ["Si", 0.3333, 0.6667, 0.3894], ["Si", 0.3333, 0.1667, 0.3894], ["Si", 0.5, 0.5, 0.3894], ["Si", 0.6667, 0.8333, 0.3894], ["Si", 0.5, 1.0, 0.3894], ["Si", 0.6667, 0.3333, 0.3894], ["Si", 0.8333, 0.6667, 0.3894], ["Si", 0.8333, 0.1667, 0.3894], ["C", 0.1667, 0.6667, 0.3753], ["C", 0.3333, 0.0, 0.3753], ["C", 0.1667, 0.1667, 0.3753], ["C", 0.3333, 0.5, 0.3753], ["C", 0.5, 0.8333, 0.3753], ["C", 0.5, 0.3333, 0.3753], ["C", 0.6667, 0.6667, 0.3753], ["C", 0.8333, 0.0, 0.3753], ["C", 0.6667, 0.1667, 0.3753], ["C", 0.8333, 0.5, 0.3753], ["C", 0.0, 0.8333, 0.3753], ["C", 0.0, 0.3333, 0.3753], ["H", 0.1667, 0.6667, 0.3512], ["H", 0.3333, 0.0, 0.3512], ["H", 0.1667, 0.1667, 0.3512], ["H", 0.3333, 0.5, 0.3512], ["H", 0.5, 0.8333, 0.3512], ["H", 0.5, 0.3333, 0.3512], ["H", 0.6667, 0.6667, 0.3512], ["H", 0.8333, 0.0, 0.3512], ["H", 0.6667, 0.1667, 0.3512], ["H", 0.8333, 0.5, 0.3512], ["H", 0.0, 0.8333, 0.3512], ["H", 0.0, 0.3333, 0.3512], ["Si", 0.0003, 0.5007, 0.0003], ["Si", 0.1661, 0.8361, 0.0077], ["Si", 0.0002, 0.0066, 0.0005], ["Si", 0.1658, 0.3435, 0.0045], ["Si", 0.3314, 0.6653, 0.0007], ["Si", 0.3311, 0.176, 0.9978], ["Si", 0.5004, 0.5017, 0.9983], ["Si", 0.6666, 0.8325, 0.9994], ["Si", 0.502, 0.9988, 0.9986], ["Si", 0.6659, 0.3342, 0.9976], ["Si", 0.8315, 0.6699, 0.9998], ["Si", 0.8329, 0.1682, 0.9993], ["C", 0.1661, 0.6684, 0.0148], ["C", 0.3343, 0.0053, 0.0119], ["C", 0.1664, 0.1725, 0.0144], ["C", 0.337, 0.5051, 0.0156], ["C", 0.4982, 0.8323, 0.0136], ["C", 0.5004, 0.3344, 0.0131], ["C", 0.6662, 0.6672, 0.0142], ["C", 0.8319, 0.0006, 0.0142], ["C", 0.6646, 0.1675, 0.0132], ["C", 0.8334, 0.5018, 0.0126], ["C", 0.9996, 0.8372, 0.0143], ["C", 0.9956, 0.3357, 0.0159], ["Si", 0.1665, 0.6663, 0.0577], ["Si", 0.3346, 0.0021, 0.0566], ["Si", 0.1669, 0.168, 0.0568], ["Si", 0.3353, 0.5015, 0.0573], ["Si", 0.5003, 0.8331, 0.0563], ["Si", 0.5003, 0.3337, 0.0557], ["Si", 0.666, 0.6663, 0.0563], ["Si", 0.8328, 0.0002, 0.0564], ["Si", 0.6664, 0.167, 0.0559], ["Si", 0.8324, 0.4993, 0.0559], ["Si", 0.9991, 0.8338, 0.0575], ["Si", 0.9981, 0.3332, 0.0574], ["C", 0.1667, 0.5, 0.0706], ["C", 0.3333, 0.8333, 0.0706], ["C", 0.1667, 1.0, 0.0706], ["C", 0.3333, 0.3333, 0.0706], ["C", 0.5, 0.6667, 0.0706], ["C", 0.5, 0.1667, 0.0706], ["C", 0.6667, 0.5, 0.0706], ["C", 0.8333, 0.8333, 0.0706], ["C", 0.6667, 1.0, 0.0706], ["C", 0.8333, 0.3333, 0.0706], ["C", 0.0, 0.6667, 0.0706], ["C", 0.0, 0.1667, 0.0706], ["Si", 0.1667, 0.5, 0.1131], ["Si", 0.3333, 0.8333, 0.1131], ["Si", 0.1667, 1.0, 0.1131], ["Si", 0.3333, 0.3333, 0.1131], ["Si", 0.5, 0.6667, 0.1131], ["Si", 0.5, 0.1667, 0.1131], ["Si", 0.6667, 0.5, 0.1131], ["Si", 0.8333, 0.8333, 0.1131], ["Si", 0.6667, 1.0, 0.1131], ["Si", 0.8333, 0.3333, 0.1131], ["Si", 0.0, 0.6667, 0.1131], ["Si", 0.0, 0.1667, 0.1131], ["C", 0.1667, 0.6667, 0.1273], ["C", 0.3333, 0.0, 0.1273], ["C", 0.1667, 0.1667, 0.1273], ["C", 0.3333, 0.5, 0.1273], ["C", 0.5, 0.8333, 0.1273], ["C", 0.5, 0.3333, 0.1273], ["C", 0.6667, 0.6667, 0.1273], ["C", 0.8333, 0.0, 0.1273], ["C", 0.6667, 0.1667, 0.1273], ["C", 0.8333, 0.5, 0.1273], ["C", 0.0, 0.8333, 0.1273], ["C", 0.0, 0.3333, 0.1273], ["Si", 0.1667, 0.6667, 0.1697], ["Si", 0.3333, 0.0, 0.1697], ["Si", 0.1667, 0.1667, 0.1697], ["Si", 0.3333, 0.5, 0.1697], ["Si", 0.5, 0.8333, 0.1697], ["Si", 0.5, 0.3333, 0.1697], ["Si", 0.6667, 0.6667, 0.1697], ["Si", 0.8333, 0.0, 0.1697], ["Si", 0.6667, 0.1667, 0.1697], ["Si", 0.8333, 0.5, 0.1697], ["Si", 0.0, 0.8333, 0.1697], ["Si", 0.0, 0.3333, 0.1697], ["C", 1.0, 0.5, 0.1837], ["C", 0.1667, 0.8333, 0.1837], ["C", 0.0, 0.0, 0.1837], ["C", 0.1667, 0.3333, 0.1837], ["C", 0.3333, 0.6667, 0.1837], ["C", 0.3333, 0.1667, 0.1837], ["C", 0.5, 0.5, 0.1837], ["C", 0.6667, 0.8333, 0.1837], ["C", 0.5, 1.0, 0.1837], ["C", 0.6667, 0.3333, 0.1837], ["C", 0.8333, 0.6667, 0.1837], ["C", 0.8333, 0.1667, 0.1837], ["Si", 1.0, 0.5, 0.2263], ["Si", 0.1667, 0.8333, 0.2263], ["Si", 0.0, 0.0, 0.2263], ["Si", 0.1667, 0.3333, 0.2263], ["Si", 0.3333, 0.6667, 0.2263], ["Si", 0.3333, 0.1667, 0.2263], ["Si", 0.5, 0.5, 0.2263], ["Si", 0.6667, 0.8333, 0.2263], ["Si", 0.5, 1.0, 0.2263], ["Si", 0.6667, 0.3333, 0.2263], ["Si", 0.8333, 0.6667, 0.2263], ["Si", 0.8333, 0.1667, 0.2263], ["C", 0.1667, 0.6667, 0.2405], ["C", 0.3333, 0.0, 0.2405], ["C", 0.1667, 0.1667, 0.2405], ["C", 0.3333, 0.5, 0.2405], ["C", 0.5, 0.8333, 0.2405], ["C", 0.5, 0.3333, 0.2405], ["C", 0.6667, 0.6667, 0.2405], ["C", 0.8333, 0.0, 0.2405], ["C", 0.6667, 0.1667, 0.2405], ["C", 0.8333, 0.5, 0.2405], ["C", 0.0, 0.8333, 0.2405], ["C", 0.0, 0.3333, 0.2405], ["H", 0.1667, 0.6667, 0.2645], ["H", 0.3333, 0.0, 0.2645], ["H", 0.1667, 0.1667, 0.2645], ["H", 0.3333, 0.5, 0.2645], ["H", 0.5, 0.8333, 0.2645], ["H", 0.5, 0.3333, 0.2645], ["H", 0.6667, 0.6667, 0.2645], ["H", 0.8333, 0.0, 0.2645], ["H", 0.6667, 0.1667, 0.2645], ["H", 0.8333, 0.5, 0.2645], ["H", 0.0, 0.8333, 0.2645], ["H", 0.0, 0.3333, 0.2645], ["O", 0.1617, 0.3757, 0.9688], ["O", 0.8706, 0.8811, 0.7123], ["Tm", 0.2001, 0.1339, 0.8678], ["B", 0.918, 0.2291, 0.7833], ["O", 0.9778, 0.5397, 0.8901], ["O", 0.9664, 0.6612, 0.7131], ["Tm", 0.243, 0.4486, 0.7492], ["Tm", 0.8873, 0.9422, 0.8209], ["Tm", 0.2733, 0.4943, 0.8818], ["B", 0.5926, 0.8975, 0.7276], ["B", 0.4214, 0.0343, 0.8924], ["O", 0.4197, 0.879, 0.8249], ["Tm", 0.4928, 0.4685, 0.82], ["O", 0.3827, 0.2177, 0.7187], ["O", 0.3588, 0.2536, 0.8329], ["O", 0.6641, 0.8255, 0.963], ["O", 0.6723, 0.339, 0.9602], ["O", 0.3224, 0.0201, 0.8707], ["O", 0.698, 0.4814, 0.8244], ["O", 0.4864, 0.1565, 0.9104], ["O", 0.5107, 0.1147, 0.7859], ["Tm", 0.4921, 0.7987, 0.9317], ["O", 0.723, 0.7541, 0.8472], ["O", 0.8217, 0.2576, 0.7975], ["B", 0.1578, 0.1531, 0.662], ["B", 0.0812, 0.6397, 0.8688], ["B", 0.0941, 0.9126, 0.7903], ["O", 0.0145, 0.0763, 0.9046], ["O", 0.0372, 0.5988, 0.7858], ["O", 0.1149, 0.9564, 0.8198], ["O", 0.4395, 0.528, 0.7772], ["O", 0.302, 0.1688, 0.6512], ["O", 0.4964, 0.4971, 0.9624], ["Tm", 0.3509, 0.84, 0.6818], ["Tm", 0.8718, 0.1241, 0.8761], ["B", 0.857, 0.2324, 0.6813], ["O", 0.5079, 0.5203, 0.6536], ["O", 0.3237, 0.6589, 0.6534], ["O", 0.3807, 0.583, 0.8372], ["Tm", 0.6736, 0.7114, 0.6826], ["Tm", 0.1479, 0.2171, 0.9377], ["B", 0.953, 0.3969, 0.8874], ["O", 0.9588, 0.8666, 0.7782], ["O", 0.2327, 0.8991, 0.7141], ["O", 0.4748, 0.6639, 0.8969], ["O", 0.6809, 0.4789, 0.9013], ["O", 0.8373, 0.1681, 0.6533], ["O", 0.8415, 0.681, 0.6554], ["Tm", 0.224, 0.6747, 0.8184], ["Tm", 0.1302, 0.7059, 0.7442], ["O", 0.0205, 0.3199, 0.7635], ["O", 0.0281, 0.6824, 0.8464], ["Tm", 0.6683, 0.1387, 0.9314], ["O", 0.1622, 0.2877, 0.6503], ["O", 0.9062, 0.7467, 0.9052], ["O", 0.1628, 0.4707, 0.923], ["O", 0.0349, 0.0206, 0.6505], ["Tm", 0.8521, 0.8813, 0.9297], ["Tm", 0.4062, 0.065, 0.7433], ["O", 0.5906, 0.7832, 0.7876], ["Tm", 0.4819, 0.3382, 0.6794], ["O", 0.0291, 0.3625, 0.8685], ["O", 0.1825, 0.2143, 0.7447], ["O", 0.8357, 0.1717, 0.9634], ["Tm", 0.6406, 0.0206, 0.7954], ["Tm", 0.8031, 0.6227, 0.864], ["B", 0.2576, 0.2369, 0.717], ["O", 0.8433, 0.689, 0.9639], ["O", 0.4881, 0.9328, 0.7226], ["O", 0.9844, 0.2628, 0.6969], ["Tm", 0.3552, 0.0458, 0.8206], ["Tm", 0.8595, 0.5566, 0.9302], ["O", 0.007, 0.4928, 0.6537], ["O", 0.5029, 0.9843, 0.9624], ["O", 0.6659, 0.846, 0.6519], ["O", 0.2169, 0.6624, 0.8687], ["Tm", 0.7549, 0.7906, 0.7536], ["O", 0.7211, 0.582, 0.7596], ["O", 0.318, 0.1892, 0.9616], ["O", 0.1703, 0.8308, 0.6534], ["O", 0.4654, 0.934, 0.897], ["O", 0.6541, 0.5066, 0.7079], ["O", 0.3015, 0.6431, 0.9637], ["O", 0.2087, 0.5904, 0.718], ["O", 0.308, 0.3881, 0.7058], ["Tm", 0.96, 0.1139, 0.7306], ["O", 0.3303, 0.6702, 0.7759], ["O", 0.8906, 0.0858, 0.7849], ["O", 0.0187, 0.1147, 0.8464], ["O", 0.2144, 0.9202, 0.7758], ["B", 0.1625, 0.5016, 0.9526], ["O", 0.7226, 0.0067, 0.8394], ["Tm", 0.8076, 0.4517, 0.7875], ["Tm", 0.0452, 0.8658, 0.6886], ["B", 0.4562, 0.6662, 0.781], ["O", 0.3019, 0.3099, 0.9006], ["O", 0.6812, 0.3568, 0.7457], ["Tm", 0.1777, 0.4628, 0.6792], ["O", 0.5738, 0.7621, 0.7202], ["O", 0.0078, 0.0139, 0.9641], ["O", 0.7162, 0.9666, 0.9098], ["O", 0.8368, 0.2924, 0.9024], ["O", 0.7698, 0.2699, 0.6947], ["O", 0.1481, 0.1302, 0.6942], ["O", 0.7144, 0.9901, 0.7436], ["B", 0.6802, 0.4772, 0.7378], ["Tm", 0.4971, 0.3542, 0.9273], ["O", 0.6552, 0.3546, 0.6523], ["Tm", 0.5419, 0.8047, 0.8574], ["Tm", 0.8398, 0.4868, 0.6837], ["O", 0.4874, 0.0017, 0.6531], ["O", 0.0316, 0.5131, 0.9634]]}, "structure_after_r2scan": {"lattice_angstrom": [[9.228, 5.328, 0.0], [-9.228, 5.328, 0.0], [0.0, 0.0, 44.506]], "sites_fractional": [["Si", 0.0011, 0.497, 0.6166], ["Si", 0.1672, 0.8311, 0.6159], ["Si", 0.0012, 0.9982, 0.6138], ["Si", 0.1644, 0.3213, 0.6135], ["Si", 0.3306, 0.6626, 0.616], ["Si", 0.3282, 0.1627, 0.6133], ["Si", 0.5024, 0.5055, 0.6161], ["Si", 0.6657, 0.8351, 0.6163], ["Si", 0.4982, 0.0005, 0.6166], ["Si", 0.665, 0.3345, 0.6162], ["Si", 0.8358, 0.6672, 0.6177], ["Si", 0.83, 0.1644, 0.6166], ["C", 0.1654, 0.6638, 0.6018], ["C", 0.332, 0.9985, 0.6012], ["C", 0.1647, 0.1612, 0.5986], ["C", 0.3311, 0.496, 0.6022], ["C", 0.4976, 0.8316, 0.6022], ["C", 0.4977, 0.3337, 0.6022], ["C", 0.6697, 0.6685, 0.6023], ["C", 0.8335, 0.0003, 0.6021], ["C", 0.6657, 0.1674, 0.6023], ["C", 0.8347, 0.5, 0.6029], ["C", 0.9995, 0.8305, 0.6019], ["C", 0.9996, 0.33, 0.6023], ["Si", 0.1663, 0.6662, 0.5594], ["Si", 0.333, 0.9994, 0.5591], ["Si", 0.1662, 0.1656, 0.5576], ["Si", 0.3331, 0.4995, 0.5593], ["Si", 0.4993, 0.833, 0.5597], ["Si", 0.4996, 0.3335, 0.5594], ["Si", 0.6676, 0.667, 0.5597], ["Si", 0.8331, 0.0001, 0.5594], ["Si", 0.6664, 0.1668, 0.5597], ["Si", 0.8339, 0.5004, 0.5598], ["Si", 0.9995, 0.8322, 0.5593], ["Si", 0.9996, 0.3327, 0.5594], ["C", 0.1667, 0.5, 0.5451], ["C", 0.3333, 0.8333, 0.5451], ["C", 0.1667, 1.0, 0.5451], ["C", 0.3333, 0.3333, 0.5451], ["C", 0.5, 0.6667, 0.5451], ["C", 0.5, 0.1667, 0.5451], ["C", 0.6667, 0.5, 0.5451], ["C", 0.8333, 0.8333, 0.5451], ["C", 0.6667, 1.0, 0.5451], ["C", 0.8333, 0.3333, 0.5451], ["C", 0.0, 0.6667, 0.5451], ["C", 0.0, 0.1667, 0.5451], ["Si", 0.1667, 0.5, 0.5026], ["Si", 0.3333, 0.8333, 0.5026], ["Si", 0.1667, 1.0, 0.5026], ["Si", 0.3333, 0.3333, 0.5026], ["Si", 0.5, 0.6667, 0.5026], ["Si", 0.5, 0.1667, 0.5026], ["Si", 0.6667, 0.5, 0.5026], ["Si", 0.8333, 0.8333, 0.5026], ["Si", 0.6667, 1.0, 0.5026], ["Si", 0.8333, 0.3333, 0.5026], ["Si", 0.0, 0.6667, 0.5026], ["Si", 0.0, 0.1667, 0.5026], ["C", 0.1667, 0.6667, 0.4884], ["C", 0.3333, 0.0, 0.4884], ["C", 0.1667, 0.1667, 0.4884], ["C", 0.3333, 0.5, 0.4884], ["C", 0.5, 0.8333, 0.4884], ["C", 0.5, 0.3333, 0.4884], ["C", 0.6667, 0.6667, 0.4884], ["C", 0.8333, 0.0, 0.4884], ["C", 0.6667, 0.1667, 0.4884], ["C", 0.8333, 0.5, 0.4884], ["C", 0.0, 0.8333, 0.4884], ["C", 0.0, 0.3333, 0.4884], ["Si", 0.1667, 0.6667, 0.446], ["Si", 0.3333, 0.0, 0.446], ["Si", 0.1667, 0.1667, 0.446], ["Si", 0.3333, 0.5, 0.446], ["Si", 0.5, 0.8333, 0.446], ["Si", 0.5, 0.3333, 0.446], ["Si", 0.6667, 0.6667, 0.446], ["Si", 0.8333, 0.0, 0.446], ["Si", 0.6667, 0.1667, 0.446], ["Si", 0.8333, 0.5, 0.446], ["Si", 0.0, 0.8333, 0.446], ["Si", 0.0, 0.3333, 0.446], ["C", 1.0, 0.5, 0.432], ["C", 0.1667, 0.8333, 0.432], ["C", 0.0, 0.0, 0.432], ["C", 0.1667, 0.3333, 0.432], ["C", 0.3333, 0.6667, 0.432], ["C", 0.3333, 0.1667, 0.432], ["C", 0.5, 0.5, 0.432], ["C", 0.6667, 0.8333, 0.432], ["C", 0.5, 1.0, 0.432], ["C", 0.6667, 0.3333, 0.432], ["C", 0.8333, 0.6667, 0.432], ["C", 0.8333, 0.1667, 0.432], ["Si", 1.0, 0.5, 0.3894], ["Si", 0.1667, 0.8333, 0.3894], ["Si", 0.0, 0.0, 0.3894], ["Si", 0.1667, 0.3333, 0.3894], ["Si", 0.3333, 0.6667, 0.3894], ["Si", 0.3333, 0.1667, 0.3894], ["Si", 0.5, 0.5, 0.3894], ["Si", 0.6667, 0.8333, 0.3894], ["Si", 0.5, 1.0, 0.3894], ["Si", 0.6667, 0.3333, 0.3894], ["Si", 0.8333, 0.6667, 0.3894], ["Si", 0.8333, 0.1667, 0.3894], ["C", 0.1667, 0.6667, 0.3753], ["C", 0.3333, 0.0, 0.3753], ["C", 0.1667, 0.1667, 0.3753], ["C", 0.3333, 0.5, 0.3753], ["C", 0.5, 0.8333, 0.3753], ["C", 0.5, 0.3333, 0.3753], ["C", 0.6667, 0.6667, 0.3753], ["C", 0.8333, 0.0, 0.3753], ["C", 0.6667, 0.1667, 0.3753], ["C", 0.8333, 0.5, 0.3753], ["C", 0.0, 0.8333, 0.3753], ["C", 0.0, 0.3333, 0.3753], ["H", 0.1667, 0.6667, 0.3512], ["H", 0.3333, 0.0, 0.3512], ["H", 0.1667, 0.1667, 0.3512], ["H", 0.3333, 0.5, 0.3512], ["H", 0.5, 0.8333, 0.3512], ["H", 0.5, 0.3333, 0.3512], ["H", 0.6667, 0.6667, 0.3512], ["H", 0.8333, 0.0, 0.3512], ["H", 0.6667, 0.1667, 0.3512], ["H", 0.8333, 0.5, 0.3512], ["H", 0.0, 0.8333, 0.3512], ["H", 0.0, 0.3333, 0.3512], ["Si", 0.0009, 0.4994, 0.0002], ["Si", 0.1664, 0.8348, 0.0075], ["Si", 0.0004, 0.0045, 0.0003], ["Si", 0.1659, 0.3417, 0.0037], ["Si", 0.3316, 0.6638, 0.0009], ["Si", 0.3319, 0.1736, 0.9976], ["Si", 0.5006, 0.5, 0.998], ["Si", 0.6677, 0.831, 0.9992], ["Si", 0.5023, 0.9971, 0.9983], ["Si", 0.6664, 0.3325, 0.9973], ["Si", 0.8321, 0.6683, 0.9995], ["Si", 0.8333, 0.1665, 0.999], ["C", 0.1663, 0.6674, 0.0148], ["C", 0.3348, 0.0036, 0.0119], ["C", 0.1669, 0.1712, 0.014], ["C", 0.3367, 0.5029, 0.0154], ["C", 0.499, 0.831, 0.0135], ["C", 0.501, 0.3331, 0.0129], ["C", 0.6666, 0.6657, 0.014], ["C", 0.8325, 0.9994, 0.014], ["C", 0.6652, 0.1663, 0.013], ["C", 0.8337, 0.5004, 0.0124], ["C", 0.9999, 0.8357, 0.0143], ["C", 0.9964, 0.3342, 0.0156], ["Si", 0.1664, 0.6661, 0.0576], ["Si", 0.3346, 0.0017, 0.0565], ["Si", 0.1669, 0.168, 0.0565], ["Si", 0.3354, 0.501, 0.057], ["Si", 0.5005, 0.8326, 0.0561], ["Si", 0.5003, 0.3334, 0.0555], ["Si", 0.6661, 0.6658, 0.0561], ["Si", 0.8329, 0.0, 0.0562], ["Si", 0.6665, 0.1666, 0.0556], ["Si", 0.8325, 0.4989, 0.0557], ["Si", 0.9991, 0.8335, 0.0573], ["Si", 0.9981, 0.3328, 0.0571], ["C", 0.1667, 0.5, 0.0706], ["C", 0.3333, 0.8333, 0.0706], ["C", 0.1667, 1.0, 0.0706], ["C", 0.3333, 0.3333, 0.0706], ["C", 0.5, 0.6667, 0.0706], ["C", 0.5, 0.1667, 0.0706], ["C", 0.6667, 0.5, 0.0706], ["C", 0.8333, 0.8333, 0.0706], ["C", 0.6667, 1.0, 0.0706], ["C", 0.8333, 0.3333, 0.0706], ["C", 0.0, 0.6667, 0.0706], ["C", 0.0, 0.1667, 0.0706], ["Si", 0.1667, 0.5, 0.1131], ["Si", 0.3333, 0.8333, 0.1131], ["Si", 0.1667, 1.0, 0.1131], ["Si", 0.3333, 0.3333, 0.1131], ["Si", 0.5, 0.6667, 0.1131], ["Si", 0.5, 0.1667, 0.1131], ["Si", 0.6667, 0.5, 0.1131], ["Si", 0.8333, 0.8333, 0.1131], ["Si", 0.6667, 1.0, 0.1131], ["Si", 0.8333, 0.3333, 0.1131], ["Si", 0.0, 0.6667, 0.1131], ["Si", 0.0, 0.1667, 0.1131], ["C", 0.1667, 0.6667, 0.1273], ["C", 0.3333, 0.0, 0.1273], ["C", 0.1667, 0.1667, 0.1273], ["C", 0.3333, 0.5, 0.1273], ["C", 0.5, 0.8333, 0.1273], ["C", 0.5, 0.3333, 0.1273], ["C", 0.6667, 0.6667, 0.1273], ["C", 0.8333, 0.0, 0.1273], ["C", 0.6667, 0.1667, 0.1273], ["C", 0.8333, 0.5, 0.1273], ["C", 0.0, 0.8333, 0.1273], ["C", 0.0, 0.3333, 0.1273], ["Si", 0.1667, 0.6667, 0.1697], ["Si", 0.3333, 0.0, 0.1697], ["Si", 0.1667, 0.1667, 0.1697], ["Si", 0.3333, 0.5, 0.1697], ["Si", 0.5, 0.8333, 0.1697], ["Si", 0.5, 0.3333, 0.1697], ["Si", 0.6667, 0.6667, 0.1697], ["Si", 0.8333, 0.0, 0.1697], ["Si", 0.6667, 0.1667, 0.1697], ["Si", 0.8333, 0.5, 0.1697], ["Si", 0.0, 0.8333, 0.1697], ["Si", 0.0, 0.3333, 0.1697], ["C", 1.0, 0.5, 0.1837], ["C", 0.1667, 0.8333, 0.1837], ["C", 0.0, 0.0, 0.1837], ["C", 0.1667, 0.3333, 0.1837], ["C", 0.3333, 0.6667, 0.1837], ["C", 0.3333, 0.1667, 0.1837], ["C", 0.5, 0.5, 0.1837], ["C", 0.6667, 0.8333, 0.1837], ["C", 0.5, 1.0, 0.1837], ["C", 0.6667, 0.3333, 0.1837], ["C", 0.8333, 0.6667, 0.1837], ["C", 0.8333, 0.1667, 0.1837], ["Si", 1.0, 0.5, 0.2263], ["Si", 0.1667, 0.8333, 0.2263], ["Si", 0.0, 0.0, 0.2263], ["Si", 0.1667, 0.3333, 0.2263], ["Si", 0.3333, 0.6667, 0.2263], ["Si", 0.3333, 0.1667, 0.2263], ["Si", 0.5, 0.5, 0.2263], ["Si", 0.6667, 0.8333, 0.2263], ["Si", 0.5, 1.0, 0.2263], ["Si", 0.6667, 0.3333, 0.2263], ["Si", 0.8333, 0.6667, 0.2263], ["Si", 0.8333, 0.1667, 0.2263], ["C", 0.1667, 0.6667, 0.2405], ["C", 0.3333, 0.0, 0.2405], ["C", 0.1667, 0.1667, 0.2405], ["C", 0.3333, 0.5, 0.2405], ["C", 0.5, 0.8333, 0.2405], ["C", 0.5, 0.3333, 0.2405], ["C", 0.6667, 0.6667, 0.2405], ["C", 0.8333, 0.0, 0.2405], ["C", 0.6667, 0.1667, 0.2405], ["C", 0.8333, 0.5, 0.2405], ["C", 0.0, 0.8333, 0.2405], ["C", 0.0, 0.3333, 0.2405], ["H", 0.1667, 0.6667, 0.2645], ["H", 0.3333, 0.0, 0.2645], ["H", 0.1667, 0.1667, 0.2645], ["H", 0.3333, 0.5, 0.2645], ["H", 0.5, 0.8333, 0.2645], ["H", 0.5, 0.3333, 0.2645], ["H", 0.6667, 0.6667, 0.2645], ["H", 0.8333, 0.0, 0.2645], ["H", 0.6667, 0.1667, 0.2645], ["H", 0.8333, 0.5, 0.2645], ["H", 0.0, 0.8333, 0.2645], ["H", 0.0, 0.3333, 0.2645], ["O", 0.1622, 0.3719, 0.9676], ["O", 0.881, 0.8749, 0.7134], ["Tm", 0.2114, 0.1266, 0.8665], ["B", 0.9209, 0.2053, 0.782], ["O", 0.9834, 0.5377, 0.8886], ["O", 0.9724, 0.6484, 0.713], ["Tm", 0.2489, 0.436, 0.7501], ["Tm", 0.8996, 0.9378, 0.8228], ["Tm", 0.2796, 0.4904, 0.8812], ["B", 0.6022, 0.8836, 0.7265], ["B", 0.4298, 0.0301, 0.8908], ["O", 0.4443, 0.8852, 0.8237], ["Tm", 0.5055, 0.4662, 0.8206], ["O", 0.3953, 0.2064, 0.7171], ["O", 0.371, 0.2478, 0.831], ["O", 0.6661, 0.8233, 0.9628], ["O", 0.6732, 0.3361, 0.9599], ["O", 0.34, 0.0159, 0.8673], ["O", 0.7088, 0.47, 0.8248], ["O", 0.4899, 0.1529, 0.9087], ["O", 0.5208, 0.101, 0.7791], ["Tm", 0.4911, 0.7923, 0.9324], ["O", 0.7299, 0.7444, 0.8474], ["O", 0.8252, 0.2366, 0.7958], ["B", 0.1581, 0.1456, 0.6619], ["B", 0.0853, 0.6318, 0.8663], ["B", 0.0941, 0.8782, 0.7973], ["O", 0.0196, 0.0648, 0.9041], ["O", 0.0451, 0.569, 0.7841], ["O", 0.1261, 0.9588, 0.8232], ["O", 0.4461, 0.5159, 0.7774], ["O", 0.3019, 0.1647, 0.6506], ["O", 0.4963, 0.4938, 0.962], ["Tm", 0.3512, 0.8341, 0.6804], ["Tm", 0.883, 0.1224, 0.8765], ["B", 0.8303, 0.2065, 0.6821], ["O", 0.511, 0.5226, 0.6531], ["O", 0.3171, 0.6478, 0.6531], ["O", 0.3985, 0.5799, 0.8381], ["Tm", 0.6848, 0.7089, 0.683], ["Tm", 0.1504, 0.2085, 0.9375], ["B", 0.9612, 0.3955, 0.8879], ["O", 0.9628, 0.8337, 0.7837], ["O", 0.2379, 0.8869, 0.7135], ["O", 0.4788, 0.6597, 0.8977], ["O", 0.6861, 0.4719, 0.9016], ["O", 0.8236, 0.1603, 0.6531], ["O", 0.8452, 0.6736, 0.6555], ["Tm", 0.2328, 0.6856, 0.8158], ["Tm", 0.1453, 0.7028, 0.7443], ["O", 0.022, 0.295, 0.7619], ["O", 0.0289, 0.6718, 0.8438], ["Tm", 0.6705, 0.1324, 0.9307], ["O", 0.1606, 0.2817, 0.6505], ["O", 0.9136, 0.7395, 0.9052], ["O", 0.1687, 0.4776, 0.9223], ["O", 0.0348, 0.0148, 0.6505], ["Tm", 0.8536, 0.8716, 0.9297], ["Tm", 0.5385, 0.1325, 0.732], ["O", 0.5998, 0.7715, 0.7873], ["Tm", 0.4776, 0.338, 0.678], ["O", 0.0367, 0.3593, 0.8691], ["O", 0.1934, 0.2024, 0.7446], ["O", 0.8362, 0.1696, 0.9631], ["Tm", 0.6428, 0.0017, 0.7954], ["Tm", 0.81, 0.6129, 0.8647], ["B", 0.2679, 0.2241, 0.7174], ["O", 0.8462, 0.6853, 0.9634], ["O", 0.5013, 0.9172, 0.7176], ["O", 0.9636, 0.2568, 0.697], ["Tm", 0.3701, 0.0463, 0.8168], ["Tm", 0.8661, 0.5489, 0.9308], ["O", 0.0029, 0.485, 0.6539], ["O", 0.5034, 0.9822, 0.9621], ["O", 0.6677, 0.8404, 0.6525], ["O", 0.2216, 0.6567, 0.8658], ["Tm", 0.7733, 0.7912, 0.7562], ["O", 0.7273, 0.5759, 0.7596], ["O", 0.321, 0.1842, 0.9612], ["O", 0.172, 0.8281, 0.6524], ["O", 0.4712, 0.9294, 0.8973], ["O", 0.658, 0.499, 0.7076], ["O", 0.302, 0.6412, 0.9639], ["O", 0.213, 0.5753, 0.7188], ["O", 0.3115, 0.3762, 0.7058], ["Tm", 0.971, 0.1085, 0.7291], ["O", 0.341, 0.6615, 0.7756], ["O", 0.8949, 0.0608, 0.7835], ["O", 0.033, 0.1214, 0.8462], ["O", 0.2054, 0.858, 0.7869], ["B", 0.1653, 0.5003, 0.9522], ["O", 0.7371, 0.0001, 0.8394], ["Tm", 0.8214, 0.441, 0.7888], ["Tm", 0.0541, 0.8579, 0.6892], ["B", 0.4646, 0.6545, 0.781], ["O", 0.3055, 0.3046, 0.9], ["O", 0.7053, 0.3603, 0.7435], ["Tm", 0.1726, 0.4531, 0.6797], ["O", 0.5886, 0.7491, 0.7219], ["O", 0.0085, 0.0092, 0.9639], ["O", 0.7205, 0.9617, 0.9091], ["O", 0.8447, 0.2921, 0.9031], ["O", 0.7265, 0.2225, 0.6965], ["O", 0.1517, 0.1228, 0.6941], ["O", 0.7197, 0.9861, 0.7425], ["B", 0.6921, 0.4787, 0.7372], ["Tm", 0.5009, 0.3488, 0.9276], ["O", 0.6593, 0.3525, 0.6526], ["Tm", 0.5537, 0.8011, 0.8586], ["Tm", 0.8395, 0.4705, 0.6854], ["O", 0.4875, 0.0013, 0.6526], ["O", 0.0325, 0.5115, 0.9632]]}, "definitions": "The barrier for holes is the channel's valence edge less the insulator's, and that for electrons is the insulator's conduction edge less the channel's. By our own rule, the glass's valence edge passes over one filled level for every 20 anions, which in oxides usually puts it 0.2 to 0.7 eV under the highest, and with nitrogen can put it further. Its conduction edge passes over up to as many empty levels that are spread over fewer than ten atoms.", "run_times": ["r²SCAN and HSE06 on the channel's crystal in our DFT code (8 atoms): 8 s on 16 vCPUs (Intel Xeon).", "melt, quench and vibrations of the glass with PET-MAD, 6 runs (100 atoms): 1,548 to 2,704 s each on 4 vCPUs (AMD EPYC).", "r²SCAN relaxation of the glass in our DFT code, 6 runs (100 atoms): 203 to 672 s each on 16 vCPUs (Intel Xeon).", "levels of the glass in our DFT code, once with HSE06 and twice with dielectric-dependent PBE0, 6 runs (100 atoms): 227 to 476 s each on 16 vCPUs (Intel Xeon).", "melt and quench of the insulator on the channel with PET-MAD, 10 runs (280 atoms): 1,419 to 1,628 s each on 16 vCPUs (AMD EPYC).", "r²SCAN relaxation of the stack in our DFT code, 10 runs (376 atoms): 311 to 548 s each on 16 vCPUs (Intel Xeon)."]}